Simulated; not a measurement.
{"formula": "SrSnF6", "space_group": "Fm-3m", "property": "point defect", "of": {"defect": "Sr on Sn's site"}, "method": {"name": "r²SCAN supercell at one k-point, searched from several starting structures in PBEsol, corrected for its size, and set against HSE06's band edges", "program": "VASP 6.6.1, with our DFT code for the band edges and the permittivity, and pydefect 0.10.1 for the correction"}, "notes": ["This Sr has no valence electron left to give once the defect's charge is −2, so at 0 the further holes are on the host's atoms. Only the nearest neighbours are listed, so longer bonds may be left out.", "The remaining notes are on the crystal's structure and ground state.", "The gap of a halide in r²SCAN is typically 25 to 35% too narrow, by our tests."], "caution": "Some of these results are doubtful; see the notes after them.", "values": {"stable_charges": null, "transition_levels": null, "formation_energy_with_fermi_level_at_valence_band_top_eV": null, "formation_energy_with_fermi_level_in_mid_gap_eV": null}, "structure": {"cell": {"a": 8.756}, "sites": [["Sr", "4a", 0, 0, 0], ["Sn", "4b", 0.5, 0.5, 0.5], ["F", "24e", 0.275, 0, 0]], "relaxed_in": "r²SCAN", "starting_structure": "a calculated one, made by putting other elements into a structure from the Materials Project or the Crystallography Open Database and relaxing it with the learned potential PET-OMat"}, "ground_state": {"method": "r²SCAN", "program": "our DFT code", "energy_above_hull_meV_per_atom": 16, "magnetic_order": "none"}, "notes_on_the_results": {"notes": ["Charges from +2 to −2 were calculated, in a supercell of 48 atoms whose images lie 10.7 Å apart. There, at one mean-value k-point, away from Γ, VASP relaxed 15 defect structures with PBEsol, and then, with r²SCAN, the best at each charge that the defect held. A relaxation stops, often at its first step in the second functional, once it is predicted to gain under 4 meV more in the first or 8 meV in the second, and that gain is counted. One that runs out of steps may have up to 50 meV left. The size correction (after Kumagai and Oba) uses a static permittivity of 4.3.", "The band edges are HSE06's, by our DFT code, 8.1 eV apart. Aligned by the mean electrostatic potential, HSE06's valence-band top lies 1.13 eV below r²SCAN's, and its conduction-band bottom 0.24 eV above r²SCAN's, whose gap is 6.72 eV with the supercell's settings. These values leave out spin–orbit coupling, which hardly changes the ground state's gap. Unless it is said below, a deep level stays put while those edges move, so its depth changes by that edge's shift.", "The defect's levels aren't settled, since at a charge of +1 and 0 a run didn't finish or didn't settle, and at a charge of +2 and −2 the whole cell rearranged. Started from the same rearrangement, the perfect supercell gains nothing that matters in PBEsol, so the rearrangement is the defect's own, and reaches too far for this cell.", "The study goes on without counting those runs of the defect, so none of the numbers below is settled. That leaves no calculated state at a charge of +2, +1 and −2, though one there may be stable. It may lie far lower, so any formation energy below may be far too high, and any charge beyond those that were calculated is a guess. As the Fermi level rises through the gap, the defect's charge goes from 0 to −1. (0/−1) lies 1.75 eV above the valence-band top and 6.34 eV below the conduction-band bottom.", "At a charge of −1, with one unpaired electron and 98% of the atoms' spin on six F, it has 6 F at 2.36 to 2.39 Å, where Sn had 6 F at 1.97 Å, and 6 F atoms have moved 0.8 to 1.0 Å off their sites. At a charge of 0, it has 6 F at 2.34 to 2.41 Å, where Sn had 6 F at 1.97 Å, and 6 F atoms have moved 0.8 to 1.0 Å off their sites.", "Formation energy, not settled: 4.23 eV with the Fermi level in mid-gap (6.52 eV at the valence-band top and 0.18 eV at the conduction-band bottom), under the conditions of growth that favour the defect most, with chemical potentials, counted from the elements at 0 K, of −10.58 eV for Sr and −9.43 eV for Sn, in equilibrium with F₂ gas at 1000 K and 1 bar and solid Sr₂SnF₈ from Alexandria. Under the conditions that favour it least, it costs 4.57 eV more.", "At a charge of 0 the defect can capture an electron from the conduction-band bottom, which frees 6.34 eV. Its luminescence isn't settled, since its levels aren't, so these numbers are only for information. The atoms then move, by 4.7 amu^½ Å in mass-weighted distance, and give 0.76 eV to phonons, so the emission peaks at 5.59 eV. Of that relaxation, 0.54 eV is the correction for the cell's size, mostly for the ions' polarisation beyond it. The motion and its forces are only those within the cell. By the forces that set off that motion, the phonons' mean energy is 29 meV, and so the Huang–Rhys factor is 26. That makes the band 0.35 eV wide at half its height in the cold, and 0.49 eV at 300 K. The two states' parabolas cross 10.3 eV up, which is the classical barrier to capture without light. Any error in HSE06's gap passes into these energies.", "At a charge of +2, +1 and 0 at least one starting structure didn't settle, or rearranged the whole cell, and is left out.", "These further numbers aren't settled. States at a charge of +2 and −2 aren't counted, since the whole cell rearranged. If they are counted, then by r²SCAN's own states, at +2, 0, −1 and −2, (+2/−1) lies 2.45 eV above the valence-band top, and (−1/−2) lies 3.72 eV above the valence-band top. The formation energy in mid-gap is then 3.90 eV, under the conditions of growth that favour the defect most.", "The remaining notes are on the crystal's structure and ground state.", "The crystal lies 16 meV per atom above another structure of this formula, one from our own calculations in space group P4_2/m."], "on_the_method": {"known_error": "This sort of defect wasn't checked systematically, but donors' levels deeper than 0.1 eV were 0.4 eV from measured ones on average, and anion vacancies' 0.6 eV; formation energies were 0.5 eV off for Schottky and Frenkel pairs, nearly all in halides, and a like calculation of neutral oxygen vacancies was 0.8 eV off."}}, "run_times": {"this_property": ["Our DFT code, HSE06 single point (8 atoms, 3×3×3 k-mesh): 7 s on 16 vCPUs (AMD EPYC).", "Our DFT code, r²SCAN single point with band energies (8 atoms, 5×5×5 k-mesh, bands at 4 k-points): 7 s on 4 vCPUs (AMD EPYC).", "Our DFT code, r²SCAN DFPT Γ-point phonons, permittivity and Born charges with their ground state (8 atoms, 4×4×4 k-mesh, further k-points of its own for the field's response): 36 s on 4 vCPUs (AMD EPYC).", "pydefect, finite-size charge corrections, 13 runs: 2 to 3 s each on 4 vCPUs (AMD EPYC), summing to 30 s.", "Its runs, timed or not, include those on the perfect crystal, and any on an element, but not those behind its hull of competing phases."]}}